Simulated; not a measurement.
{"material": "amorphous SiO₂/largely crystalline HfO₂ with an oxide layer of Pm, at 3.6×10¹⁴ cations/cm²", "family": "thinner and thicker dipole layers between amorphous silica and largely crystalline hafnia", "design": {"dopant": "Pm", "codopant": null, "share": 50, "cations": 4}, "added_cations_1e14_per_cm2": {"Pm": 3.63}, "method": "Learned potentials made this structure. NEP89 quenched the two films, and PET-MAD relaxed them, and then, with every mass set to 25 u, melted the middle of the stack at 5000 K, held it at 3200 K for 4.5 ps, cooled it to 1400 K in 9 ps and then to 100 K, and relaxed it. r²SCAN in our DFT code at 500 eV (PAW, Γ point, dipole correction) then relaxed it for up to 12 steps, towards 0.12 eV/Å. Atoms tagged 0 stayed where the potentials put them, and those tagged 2 moved as one body. The undoped stacks' and crystalline oxides' values were calculated beforehand in our DFT code, with the same PAW files. A threshold shift is the vacuum step of a blank, which is the same stack with a layer of HfO₂, less this stack's. The learned potential is poor for open 4f shells, so it melted La in place of Pm, and only the DFT relaxation tells the two apart. There Pm is trivalent, with its 4f electrons held in the core, so their levels are left out of the gap. The blank's layer has as many cations as this one. What HSE06 adds to the blank is taken from a blank with eight. No cell was tested for whether bonds still join the silica to the hafnia.", "check_against_measurements": "At this dose the method failed its check. With La, Al and Y, mean shifts from the blank were 0.165 V off, where predicting no shift gives 0.166, though the three came out in the measured order. From the stack with no layer, which wasn't the check's zero, they were 0.05 V off. The measured values were interpolated or scaled from other doses, and the other elements and quantities are unchecked at this one. No measured shift was compared for Pm.", "limits": "There is no silicon channel, gate metal or fixed charge, and the layer was put at the interface by hand. The potentials have no explicit long-range electrostatics. PET-MAD's energies favour large dipoles more than r²SCAN's do, so it probably exaggerates differences between layers. The slab's free faces can set its gap. The melt's height is fixed by an assumed volume for each oxide, which the added thickness mostly repeats.", "note": "This is one small glass. Its step scatters from glass to glass by 0.6 to 1.2 V, depending on the layer, so only the mean of many is a prediction. A state's shares are as our DFT code divides it among the atoms, and another division would give other shares.", "caution": "Some of these results are doubtful; see the notes after them.", "zero_of_the_shifts": "The blank only adds HfO₂ to HfO₂, which should shift nothing, yet its vacuum step lies 0.21 ± 0.05 V from that of the stack with no layer, for an unknown cause. So the zero of these shifts is unsure by about that much, and those from the blank were mostly more negative than the measured ones.", "threshold_shift_of_all_cells_V": {"mean": -0.421, "standard_error": 0.082, "cells": 128, "mean_from_the_stack_with_no_layer": -0.207}, "r2SCAN": {"vacuum_step_hafnia_less_silica_eV": -1.274, "slab_gap_eV": 4.278, "highest_filled_state_shares": {"O": 0.94, "Si": 0.0, "Hf": 0.05, "Pm": 0.01}, "lowest_empty_state_shares": {"O": 0.39, "Si": 0.0, "Hf": 0.59, "Pm": 0.02}, "threshold_shift_V": -0.601, "largest_force_left_eV_per_angstrom": 0.321, "dopants": {"Pm": {"effective_coordination_number": 5.92, "oxygen_bond_angstrom": 2.381, "share_of_its_oxygens_on_Si": 0.46, "share_of_its_oxygens_on_Hf": 0.71}}, "Si_O_Si_bridges": 41, "oxygens_on_one_Si": 14, "O_O_bonds": 0}, "structure_from_the_learned_potentials": {"cell_angstrom": [10.5, 10.5, 28.0], "elements": "O Si Si Si O O O Si O O O Si Si O Si O Si Si Si O Si O O Si O O O Si Si O O O O O Si O O Si O O Si O O O O Si O O Si O O O O Si O Si O O O Si Si O O Si O O O O O O O O Hf O O Hf O O O O Hf O O Hf Hf O Hf O O O Hf O Hf O O O O O Hf O Hf O O O Hf O O Hf O O Hf Hf O O Hf O O O O Hf Hf O O O O Hf O Hf O O Hf O O O Hf O O O Hf O Hf O O Hf Pm O O Pm Pm O O Pm O O", "tags": "1110001111100100011011100101100111000101100000110010101100000111001000012121221112122112221111122121211122121111212222112211112222121122222211211111111111", "positions_angstrom": [[3.209, 2.788, 12.468], [4.427, 2.641, 13.518], [6.647, 7.111, 9.228], [1.159, 3.825, 6.025], [6.919, 7.622, 6.04], [6.469, 1.469, 6.262], [9.9, 4.532, 10.086], [8.848, 5.548, 10.972], [9.685, 7.702, 14.244], [9.812, 2.489, 14.24], [3.455, 8.68, 11.147], [8.874, 3.632, 6.35], [10.361, 4.846, 8.525], [3.288, 9.407, 13.64], [3.841, 4.795, 5.828], [1.033, 4.197, 7.611], [7.846, 0.888, 6.939], [8.135, 0.727, 10.108], [3.233, 10.027, 10.249], [4.77, 3.497, 5.429], [0.091, 6.867, 13.148], [9.814, 0.701, 10.153], [3.726, 6.85, 13.179], [8.081, 8.376, 6.924], [1.217, 0.791, 8.261], [9.75, 6.653, 11.731], [1.856, 8.238, 7.442], [4.784, 10.021, 13.782], [0.52, 10.443, 9.414], [8.982, 2.022, 6.643], [10.392, 9.069, 8.894], [8.364, 4.536, 12.149], [5.935, 7.89, 10.455], [7.305, 8.012, 12.731], [2.26, 1.358, 7.159], [3.602, 4.779, 7.428], [3.718, 9.927, 8.652], [8.706, 1.438, 14.909], [2.317, 4.683, 5.236], [7.973, 2.034, 10.986], [3.098, 2.484, 10.86], [7.567, 8.204, 8.484], [1.594, 2.268, 6.01], [10.159, 4.002, 5.398], [4.715, 6.122, 5.507], [6.066, 3.047, 6.312], [4.138, 3.417, 14.899], [7.615, 9.868, 10.801], [0.318, 7.854, 7.918], [0.245, 6.421, 8.691], [1.63, 10.14, 10.504], [8.157, 9.908, 6.383], [1.53, 2.562, 10.566], [4.162, 3.597, 8.37], [8.498, 0.06, 14.085], [6.591, 8.887, 11.573], [7.372, 3.883, 5.788], [3.384, 2.216, 7.971], [7.768, 0.681, 8.525], [3.17, 9.232, 7.276], [5.41, 7.195, 6.517], [3.943, 3.623, 9.977], [7.673, 6.035, 9.958], [2.949, 8.136, 12.632], [5.585, 6.609, 8.032], [2.811, 0.039, 6.382], [3.798, 0.99, 10.696], [9.612, 7.793, 6.797], [8.996, 4.578, 7.673], [4.389, 8.449, 6.585], [5.712, 3.369, 7.884], [5.548, 9.841, 12.359], [4.31, 0.13, 22.335], [6.174, 5.427, 14.817], [5.783, 0.131, 20.95], [2.881, 10.355, 18.568], [3.018, 8.887, 22.708], [8.303, 7.129, 20.756], [9.239, 0.982, 16.383], [6.924, 9.022, 19.085], [0.438, 1.533, 17.369], [8.306, 3.63, 20.757], [1.466, 5.343, 16.413], [4.311, 3.63, 22.338], [6.895, 5.383, 21.242], [4.376, 8.872, 18.795], [0.08, 4.234, 15.464], [5.778, 7.131, 20.948], [0.212, 1.88, 22.758], [0.211, 8.881, 22.761], [2.187, 4.009, 17.923], [7.397, 7.935, 16.253], [8.36, 3.47, 18.67], [7.063, 1.906, 19.082], [5.82, 6.872, 17.807], [3.057, 0.131, 20.75], [5.458, 8.879, 22.763], [1.363, 10.272, 17.213], [9.563, 3.63, 22.338], [6.89, 0.14, 17.066], [1.644, 5.385, 21.236], [1.992, 1.923, 18.816], [7.328, 2.326, 14.878], [0.555, 5.426, 13.797], [1.648, 1.882, 21.235], [0.527, 7.134, 20.945], [8.66, 4.885, 15.143], [6.898, 1.88, 21.243], [1.856, 8.682, 19.149], [9.389, 8.896, 18.417], [5.666, 9.104, 17.124], [7.325, 5.711, 16.451], [5.783, 3.631, 20.951], [7.524, 5.36, 19.178], [1.647, 8.883, 21.234], [0.532, 0.132, 20.945], [0.209, 5.382, 22.761], [5.456, 5.382, 22.764], [9.617, 1.616, 18.912], [3.85, 6.962, 18.698], [9.56, 7.131, 22.338], [8.309, 0.124, 20.758], [2.006, 5.647, 19.055], [1.48, 2.794, 16.21], [4.002, 4.27, 17.486], [8.25, 0.143, 18.561], [3.055, 3.633, 20.754], [9.565, 0.128, 22.337], [8.269, 5.383, 22.712], [8.272, 1.883, 22.713], [7.942, 8.695, 14.451], [3.015, 5.387, 22.707], [4.259, 0.234, 17.152], [7.07, 3.851, 17.155], [6.896, 8.881, 21.241], [3.051, 7.14, 20.752], [0.53, 3.633, 20.946], [3.019, 1.884, 22.707], [4.308, 7.132, 22.336], [5.459, 1.88, 22.764], [8.029, 7.346, 18.717], [9.132, 6.377, 17.369], [8.269, 8.88, 22.714], [7.252, 4.069, 13.769], [3.666, 5.725, 15.119], [5.728, 3.278, 12.825], [5.658, 9.283, 14.948], [5.415, 2.236, 16.656], [10.099, 2.6, 11.721], [1.349, 7.819, 12.734], [9.992, 3.658, 17.442], [0.718, 7.734, 17.344], [3.178, 7.342, 16.921], [4.689, 1.115, 14.089]]}, "structure_after_r2SCAN": {"cell_angstrom": [10.5, 10.5, 28.0], "elements": "O Si Si Si O O O Si O O O Si Si O Si O Si Si Si O Si O O Si O O O Si Si O O O O O Si O O Si O O Si O O O O Si O O Si O O O O Si O Si O O O Si Si O O Si O O O O O O O O Hf O O Hf O O O O Hf O O Hf Hf O Hf O O O Hf O Hf O O O O O Hf O Hf O O O Hf O O Hf O O Hf Hf O O Hf O O O O Hf Hf O O O O Hf O Hf O O Hf O O O Hf O O O Hf O Hf O O Hf Pm O O Pm Pm O O Pm O O", "tags": "1110001111100100011011100101100111000101100000110010101100000111001000012121221112122112221111122121211122121111212222112211112222121122222211211111111111", "positions_angstrom": [[3.261, 2.827, 12.501], [4.524, 2.718, 13.499], [6.651, 7.1, 9.204], [1.159, 3.825, 6.025], [6.919, 7.622, 6.04], [6.469, 1.469, 6.262], [9.94, 4.57, 10.082], [8.884, 5.641, 10.889], [9.862, 7.902, 14.122], [9.89, 2.624, 13.904], [3.544, 8.723, 11.07], [8.874, 3.632, 6.35], [10.361, 4.846, 8.525], [3.386, 9.471, 13.549], [3.841, 4.795, 5.828], [1.033, 4.197, 7.611], [7.846, 0.888, 6.939], [8.162, 0.741, 10.093], [3.253, 10.079, 10.232], [4.77, 3.497, 5.429], [0.124, 7.047, 12.911], [9.839, 0.75, 10.135], [3.747, 6.897, 13.089], [8.081, 8.376, 6.924], [1.217, 0.791, 8.261], [9.705, 6.869, 11.54], [1.856, 8.238, 7.442], [4.891, 10.068, 13.651], [0.529, 10.443, 9.419], [8.982, 2.022, 6.643], [10.392, 9.069, 8.894], [8.448, 4.622, 12.056], [5.98, 7.857, 10.459], [7.417, 8.072, 12.682], [2.26, 1.358, 7.159], [3.602, 4.779, 7.428], [3.718, 9.927, 8.652], [8.858, 1.533, 14.595], [2.317, 4.683, 5.236], [7.958, 2.041, 10.967], [3.111, 2.536, 10.89], [7.567, 8.204, 8.484], [1.594, 2.268, 6.01], [10.159, 4.002, 5.398], [4.715, 6.122, 5.507], [6.066, 3.047, 6.312], [4.378, 3.46, 14.934], [7.706, 9.841, 10.73], [0.318, 7.854, 7.918], [0.245, 6.421, 8.691], [1.65, 10.142, 10.496], [8.157, 9.908, 6.383], [1.552, 2.605, 10.582], [4.162, 3.597, 8.37], [8.692, 0.14, 13.794], [6.667, 8.895, 11.507], [7.372, 3.883, 5.788], [3.384, 2.216, 7.971], [7.768, 0.681, 8.525], [3.17, 9.232, 7.276], [5.41, 7.195, 6.517], [3.948, 3.652, 9.973], [7.686, 6.006, 9.868], [3.026, 8.194, 12.538], [5.585, 6.609, 8.032], [2.811, 0.039, 6.382], [3.795, 1.039, 10.69], [9.612, 7.793, 6.797], [8.996, 4.578, 7.673], [4.389, 8.449, 6.585], [5.712, 3.369, 7.884], [5.626, 9.899, 12.218], [4.445, 0.269, 21.824], [6.318, 5.575, 14.594], [5.917, 0.27, 20.439], [3.083, 10.404, 18.117], [3.152, 9.026, 22.196], [8.437, 7.268, 20.245], [9.413, 1.161, 16.075], [7.237, 9.055, 18.581], [0.688, 1.674, 16.97], [8.441, 3.769, 20.246], [1.725, 5.469, 15.899], [4.445, 3.769, 21.827], [7.029, 5.522, 20.731], [4.54, 8.883, 18.453], [0.198, 4.442, 15.108], [5.912, 7.27, 20.437], [0.346, 2.019, 22.247], [0.346, 9.02, 22.25], [2.234, 4.239, 17.494], [7.736, 7.99, 16.178], [8.584, 3.591, 18.201], [7.195, 1.998, 18.563], [5.579, 6.962, 16.926], [3.192, 0.27, 20.238], [5.593, 9.018, 22.252], [1.645, 10.474, 16.646], [9.697, 3.769, 21.827], [7.148, 0.152, 16.53], [1.779, 5.524, 20.725], [2.161, 2.048, 18.388], [7.449, 2.344, 14.618], [0.502, 5.552, 13.414], [1.782, 2.021, 20.724], [0.661, 7.272, 20.434], [8.741, 5.006, 14.974], [7.032, 2.019, 20.732], [1.986, 8.757, 18.588], [9.8, 9.294, 17.856], [5.849, 9.071, 16.9], [7.383, 5.86, 16.296], [5.917, 3.77, 20.44], [7.77, 5.661, 18.46], [1.781, 9.022, 20.723], [0.666, 0.271, 20.434], [0.344, 5.521, 22.25], [5.59, 5.521, 22.253], [9.78, 1.822, 18.497], [3.701, 7.018, 18.151], [9.695, 7.27, 21.827], [8.443, 0.263, 20.246], [1.903, 5.802, 18.624], [1.565, 2.945, 15.758], [4.011, 4.97, 17.386], [8.45, 0.336, 18.058], [3.19, 3.772, 20.243], [9.7, 0.267, 21.826], [8.403, 5.522, 22.2], [8.406, 2.022, 22.202], [8.052, 8.854, 14.339], [3.15, 5.526, 22.196], [4.544, 0.286, 16.859], [7.199, 3.893, 16.789], [7.03, 9.02, 20.73], [3.185, 7.279, 20.241], [0.664, 3.772, 20.434], [3.153, 2.022, 22.196], [4.442, 7.272, 21.825], [5.594, 2.019, 22.253], [8.764, 7.626, 18.231], [9.76, 6.632, 16.924], [8.403, 9.019, 22.203], [7.333, 4.159, 13.629], [4.063, 5.885, 15.045], [5.768, 3.388, 12.73], [5.833, 9.26, 14.723], [5.817, 2.105, 16.341], [10.062, 2.691, 11.56], [1.408, 7.964, 12.544], [10.275, 3.898, 17.155], [0.936, 8.179, 16.41], [3.116, 7.65, 16.387], [4.847, 1.161, 14.004]]}, "notes_on_the_results": {"known_limit": "Where our DFT code holds a lanthanide's 4f shell in the core, it uses pslibrary's PAW files with an added f projector. That projector was set by agreement with VASP, so a repeat in VASP isn't wholly independent. "}, "run_times": ["melt and quench of 2 cells with the learned potential PET-MAD, 64 runs (154 atoms): 2,827 to 5,290 s each on 4 vCPUs (AMD EPYC).", "r²SCAN relaxation in our DFT code, 128 runs (154 atoms): 116 to 854 s each on 16 vCPUs (AMD EPYC, Intel Xeon).", "HSE06 single point in our DFT code, 4 runs (154 atoms): 492 to 603 s each on 16 vCPUs (AMD EPYC)."]}